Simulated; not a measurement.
{"formula": "Ba3MgTa2O9", "space_group": "P-3m1", "property": "permittivity and refractive index", "units": {}, "notes": ["The starting structure is a measured one from the Crystallography Open Database, with 15 atoms in the primitive cell.", "A method without structure_from relaxed the crystal itself. Its time sums all of its runs on this crystal, with any search of magnetic orders. A method with structure_from starts from that ground state, whose runs its time leaves out, and so does one with relaxed_again_from, which then relaxes the crystal by its own method. Runs on elements and free atoms, which many crystals share, are mostly left out too. Machines differ, so like runs' times can differ severalfold. K-points are counted before symmetry."], "notes_on_several_methods": [{"methods": ["B3LYP", "HSE06", "HSE06+D3", "HSEsol", "PBE0", "r²SCAN0", "r²SCANh"], "note": "The force constants come from a coarser k-mesh than usual, and are corrected by the change that r²SCAN shows between the two."}], "caution": "Some of these results are doubtful; see the notes after them.", "calculated": {"the local density approximation": [{"method": "LDA", "program": "our DFT code", "structure_from": "LDA", "calculation": "the dielectric response", "qualified_as": {"refractive index": "of the electrons alone, at long wavelengths", "birefringence": "of the electrons alone, at long wavelengths; in size"}, "values": {"static permittivity": 28.2, "electronic permittivity": 4.68, "refractive index": 2.16, "birefringence": 0.0247}, "details": {"static permittivity": "a mean over directions, with 30.2 along a and 24.2 along c of the calculated P-3m1 cell", "electronic permittivity": "a mean over directions, with 4.71 along a and 4.61 along c of the calculated P-3m1 cell", "refractive index": "a mean over directions, with 2.17 along a and 2.15 along c of the calculated P-3m1 cell"}, "vCPU_hours": 0.26, "longest_run": "Our DFT code, LDA DFPT Γ-point phonons, permittivity and Born charges with their ground state (15 atoms, 4×4×4 k-mesh, 4×4×4 k-mesh for the field's response in a reduced basis): 59 s on 16 vCPUs (AMD EPYC)"}], "GGAs": [{"method": "BLYP", "program": "our DFT code", "structure_from": "BLYP", "calculation": "the dielectric response", "qualified_as": {"refractive index": "of the electrons alone, at long wavelengths", "birefringence": "of the electrons alone, at long wavelengths; in size"}, "values": {"static permittivity": 40.5, "electronic permittivity": 4.43, "refractive index": 2.11, "birefringence": 0.0289}, "details": {"static permittivity": "a mean over directions, with 45.8 along a and 29.9 along c of the calculated P-3m1 cell", "electronic permittivity": "a mean over directions, with 4.47 along a and 4.35 along c of the calculated P-3m1 cell", "refractive index": "a mean over directions, with 2.11 along a and 2.09 along c of the calculated P-3m1 cell"}, "vCPU_hours": 0.66, "longest_run": "Our DFT code, BLYP DFPT Γ-point phonons, permittivity and Born charges with their ground state (15 atoms, 4×4×4 k-mesh, 4×4×4 k-mesh for the field's response in a reduced basis): 2.5 min on 16 vCPUs (AMD EPYC)"}, {"method": "PBE", "program": "our DFT code", "structure_from": "PBE", "calculation": "the dielectric response", "qualified_as": {"refractive index": "of the electrons alone, at long wavelengths", "birefringence": "of the electrons alone, at long wavelengths; in size"}, "values": {"static permittivity": 34.9, "electronic permittivity": 4.56, "refractive index": 2.14, "birefringence": 0.028}, "details": {"static permittivity": "a mean over directions, with 38.6 along a and 27.7 along c of the calculated P-3m1 cell", "electronic permittivity": "a mean over directions, with 4.6 along a and 4.48 along c of the calculated P-3m1 cell", "refractive index": "a mean over directions, with 2.14 along a and 2.12 along c of the calculated P-3m1 cell"}, "vCPU_hours": 0.47, "longest_run": "Our DFT code, PBE DFPT Γ-point phonons, permittivity and Born charges with their ground state (15 atoms, 4×4×4 k-mesh, 4×4×4 k-mesh for the field's response in a reduced basis): 1.8 min on 16 vCPUs (AMD EPYC)"}, {"method": "PBEsol", "program": "our DFT code", "structure_from": "PBEsol", "calculation": "the dielectric response", "qualified_as": {"refractive index": "of the electrons alone, at long wavelengths", "birefringence": "of the electrons alone, at long wavelengths; in size"}, "values": {"static permittivity": 30.6, "electronic permittivity": 4.66, "refractive index": 2.16, "birefringence": 0.0263}, "details": {"static permittivity": "a mean over directions, with 33.1 along a and 25.6 along c of the calculated P-3m1 cell", "electronic permittivity": "a mean over directions, with 4.7 along a and 4.58 along c of the calculated P-3m1 cell", "refractive index": "a mean over directions, with 2.17 along a and 2.14 along c of the calculated P-3m1 cell"}, "vCPU_hours": 0.35, "longest_run": "Our DFT code, PBEsol DFPT Γ-point phonons, permittivity and Born charges with their ground state (15 atoms, 4×4×4 k-mesh, 4×4×4 k-mesh for the field's response in a reduced basis): 79 s on 16 vCPUs (AMD EPYC)"}, {"method": "revPBE", "program": "our DFT code", "structure_from": "revPBE", "calculation": "the dielectric response", "qualified_as": {"refractive index": "of the electrons alone, at long wavelengths", "birefringence": "of the electrons alone, at long wavelengths; in size"}, "values": {"static permittivity": 40.3, "electronic permittivity": 4.51, "refractive index": 2.12, "birefringence": 0.0302}, "details": {"static permittivity": "a mean over directions, with 45.4 along a and 30.1 along c of the calculated P-3m1 cell", "electronic permittivity": "a mean over directions, with 4.56 along a and 4.43 along c of the calculated P-3m1 cell", "refractive index": "a mean over directions, with 2.13 along a and 2.1 along c of the calculated P-3m1 cell"}, "vCPU_hours": 0.36, "longest_run": "Our DFT code, revPBE DFPT Γ-point phonons, permittivity and Born charges with their ground state (15 atoms, 4×4×4 k-mesh, 4×4×4 k-mesh for the field's response in a reduced basis): 80 s on 16 vCPUs (AMD EPYC)"}, {"method": "RPBE", "program": "our DFT code", "structure_from": "RPBE", "calculation": "the dielectric response", "qualified_as": {"refractive index": "of the electrons alone, at long wavelengths", "birefringence": "of the electrons alone, at long wavelengths; in size"}, "values": {"static permittivity": 42.9, "electronic permittivity": 4.5, "refractive index": 2.12, "birefringence": 0.031}, "details": {"static permittivity": "a mean over directions, with 48.8 along a and 31.1 along c of the calculated P-3m1 cell", "electronic permittivity": "a mean over directions, with 4.54 along a and 4.41 along c of the calculated P-3m1 cell", "refractive index": "a mean over directions, with 2.13 along a and 2.1 along c of the calculated P-3m1 cell"}, "vCPU_hours": 0.33, "longest_run": "Our DFT code, RPBE DFPT Γ-point phonons, permittivity and Born charges with their ground state (15 atoms, 4×4×4 k-mesh, 4×4×4 k-mesh for the field's response in a reduced basis): 75 s on 16 vCPUs (AMD EPYC)"}], "GGAs with dispersion forces": [{"method": "PBE+D3", "program": "our DFT code", "structure_from": "PBE+D3", "calculation": "the dielectric response", "qualified_as": {"refractive index": "of the electrons alone, at long wavelengths", "birefringence": "of the electrons alone, at long wavelengths; in size"}, "values": {"static permittivity": 30.6, "electronic permittivity": 4.58, "refractive index": 2.14, "birefringence": 0.0263}, "details": {"static permittivity": "a mean over directions, with 33.2 along a and 25.2 along c of the calculated P-3m1 cell", "electronic permittivity": "a mean over directions, with 4.62 along a and 4.51 along c of the calculated P-3m1 cell", "refractive index": "a mean over directions, with 2.15 along a and 2.12 along c of the calculated P-3m1 cell"}, "vCPU_hours": 0.51, "longest_run": "Our DFT code, PBE+D3 DFPT Γ-point phonons, permittivity and Born charges with their ground state (15 atoms, 4×4×4 k-mesh, 4×4×4 k-mesh for the field's response in a reduced basis): 1.9 min on 16 vCPUs (AMD EPYC)"}, {"method": "revPBE+D3", "program": "our DFT code", "structure_from": "revPBE+D3", "calculation": "the dielectric response", "qualified_as": {"refractive index": "of the electrons alone, at long wavelengths", "birefringence": "of the electrons alone, at long wavelengths; in size"}, "values": {"static permittivity": 30.5, "electronic permittivity": 4.55, "refractive index": 2.13, "birefringence": 0.0267}, "details": {"static permittivity": "a mean over directions, with 33.2 along a and 25 along c of the calculated P-3m1 cell", "electronic permittivity": "a mean over directions, with 4.59 along a and 4.48 along c of the calculated P-3m1 cell", "refractive index": "a mean over directions, with 2.14 along a and 2.12 along c of the calculated P-3m1 cell"}, "vCPU_hours": 0.52, "longest_run": "Our DFT code, revPBE+D3 DFPT Γ-point phonons, permittivity and Born charges with their ground state (15 atoms, 4×4×4 k-mesh, 4×4×4 k-mesh for the field's response in a reduced basis): 2.0 min on 16 vCPUs (AMD EPYC)"}], "meta-GGAs": [{"method": "r²SCAN", "program": "our DFT code", "structure_from": "r²SCAN", "calculation": "the dielectric response", "qualified_as": {"refractive index": "of the electrons alone, at long wavelengths", "birefringence": "of the electrons alone, at long wavelengths; in size"}, "values": {"static permittivity": 28.0, "electronic permittivity": 4.25, "refractive index": 2.06, "birefringence": 0.0238}, "details": {"static permittivity": "a mean over directions, with 30.5 along a and 22.9 along c of the calculated P-3m1 cell", "electronic permittivity": "a mean over directions, with 4.29 along a and 4.19 along c of the calculated P-3m1 cell", "refractive index": "a mean over directions, with 2.07 along a and 2.05 along c of the calculated P-3m1 cell"}, "vCPU_hours": 0.78, "longest_run": "Our DFT code, r²SCAN DFPT Γ-point phonons, permittivity and Born charges with their ground state (15 atoms, 4×4×4 k-mesh, 4×4×4 k-mesh for the field's response in a reduced basis): 2.9 min on 16 vCPUs (AMD EPYC)"}, {"method": "r²SCAN", "program": "VASP 6.6.1", "structure_from": "r²SCAN", "calculation": "the dielectric response", "qualified_as": {"refractive index": "of the electrons alone, at long wavelengths", "birefringence": "of the electrons alone, at long wavelengths; in size"}, "notes": ["VASP calculated the response to a field from finite fields, and the vibrations at Γ from displacements in r²SCAN, for the crystal as our DFT code relaxed it."], "values": {"static permittivity": 27.1, "electronic permittivity": 4.23, "refractive index": 2.06, "birefringence": 0.0228}, "details": {"static permittivity": "a mean over directions, with 29.5 along a and 22.4 along c of the calculated P-3m1 cell", "electronic permittivity": "a mean over directions, with 4.26 along a and 4.17 along c of the calculated P-3m1 cell", "refractive index": "a mean over directions, with 2.07 along a and 2.04 along c of the calculated P-3m1 cell"}}, {"method": "r²SCAN", "program": "our DFT code", "structure_from": "r²SCAN+rVV10", "calculation": "the dielectric response", "qualified_as": {"refractive index": "of the electrons alone, at long wavelengths", "birefringence": "of the electrons alone, at long wavelengths; in size"}, "values": {"electronic permittivity": 4.27, "refractive index": 2.07, "birefringence": 0.0233}, "details": {"electronic permittivity": "a mean over directions, with 4.3 along a and 4.2 along c of the calculated P-3m1 cell", "refractive index": "a mean over directions, with 2.07 along a and 2.05 along c of the calculated P-3m1 cell"}, "vCPU_hours": 1.4, "longest_run": "Our DFT code, r²SCAN+rVV10 finite-difference Γ-point phonons with their ground state (15 atoms, 4×4×4 k-mesh): 4.6 min on 16 vCPUs (AMD EPYC)", "time_is_shared_with": ["r²SCAN+rVV10"]}, {"method": "r²SCAN", "program": "our DFT code", "structure_from": "r²SCAN+D4", "calculation": "the dielectric response", "qualified_as": {"refractive index": "of the electrons alone, at long wavelengths", "birefringence": "of the electrons alone, at long wavelengths; in size"}, "values": {"electronic permittivity": 4.26, "refractive index": 2.06, "birefringence": 0.0234}, "details": {"electronic permittivity": "a mean over directions, with 4.29 along a and 4.2 along c of the calculated P-3m1 cell", "refractive index": "a mean over directions, with 2.07 along a and 2.05 along c of the calculated P-3m1 cell"}, "vCPU_hours": 0.56, "longest_run": "Our DFT code, r²SCAN+D4 finite-difference Γ-point phonons with their ground state (15 atoms, 4×4×4 k-mesh): 80 s on 16 vCPUs (AMD EPYC)", "time_is_shared_with": ["r²SCAN+D4"]}, {"method": "r²SCAN+D3", "program": "our DFT code", "structure_from": "r²SCAN+D3", "calculation": "the dielectric response", "qualified_as": {"refractive index": "of the electrons alone, at long wavelengths", "birefringence": "of the electrons alone, at long wavelengths; in size"}, "values": {"static permittivity": 26.5, "electronic permittivity": 4.26, "refractive index": 2.07, "birefringence": 0.0232}, "details": {"static permittivity": "a mean over directions, with 28.8 along a and 22.1 along c of the calculated P-3m1 cell", "electronic permittivity": "a mean over directions, with 4.3 along a and 4.2 along c of the calculated P-3m1 cell", "refractive index": "a mean over directions, with 2.07 along a and 2.05 along c of the calculated P-3m1 cell"}, "vCPU_hours": 1.8, "longest_run": "Our DFT code, r²SCAN+D3 DFPT Γ-point phonons, permittivity and Born charges with their ground state (15 atoms, 4×4×4 k-mesh, 4×4×4 k-mesh for the field's response in a reduced basis): 6.8 min on 16 vCPUs (Intel Xeon)"}, {"method": "r²SCAN+D4", "program": "our DFT code", "structure_from": "r²SCAN+D4", "calculation": "the dielectric response", "values": {"static permittivity": 27.3}, "details": {"static permittivity": "a mean over directions, with 29.6 along a and 22.6 along c of the calculated P-3m1 cell"}, "vCPU_hours": 0.56, "longest_run": "Our DFT code, r²SCAN+D4 finite-difference Γ-point phonons with their ground state (15 atoms, 4×4×4 k-mesh): 80 s on 16 vCPUs (AMD EPYC)", "time_is_shared_with": ["r²SCAN"]}, {"method": "r²SCAN+rVV10", "program": "our DFT code", "structure_from": "r²SCAN+rVV10", "calculation": "the dielectric response", "values": {"static permittivity": 26.1}, "details": {"static permittivity": "a mean over directions, with 28.2 along a and 21.8 along c of the calculated P-3m1 cell"}, "vCPU_hours": 1.4, "longest_run": "Our DFT code, r²SCAN+rVV10 finite-difference Γ-point phonons with their ground state (15 atoms, 4×4×4 k-mesh): 4.6 min on 16 vCPUs (AMD EPYC)", "time_is_shared_with": ["r²SCAN"]}], "hybrid functionals": [{"method": "B3LYP", "program": "our DFT code", "structure_from": "B3LYP", "calculation": "the dielectric response", "qualified_as": {"refractive index": "of the electrons alone, at long wavelengths", "birefringence": "of the electrons alone, at long wavelengths; in size"}, "caution": "Some of these results are doubtful; see the notes after them.", "values": {"static permittivity": 32.9, "electronic permittivity": 4.02, "refractive index": 2.0, "birefringence": 0.0225}, "details": {"static permittivity": "a mean over directions, with 36.5 along a and 25.9 along c of the calculated P-3m1 cell", "electronic permittivity": "a mean over directions, with 4.05 along a and 3.96 along c of the calculated P-3m1 cell", "refractive index": "a mean over directions, with 2.01 along a and 1.99 along c of the calculated P-3m1 cell"}, "vCPU_hours": 3.5, "longest_run": "Our DFT code, B3LYP DFPT Γ-point phonons with their ground state (15 atoms, 18 k-points): 4.9 min on 16 vCPUs (AMD EPYC)"}, {"method": "HSE06", "program": "our DFT code", "structure_from": "HSE06", "calculation": "the dielectric response", "qualified_as": {"refractive index": "of the electrons alone, at long wavelengths", "birefringence": "of the electrons alone, at long wavelengths; in size"}, "values": {"static permittivity": 29.0, "electronic permittivity": 4.06, "refractive index": 2.01, "birefringence": 0.0203}, "details": {"static permittivity": "a mean over directions, with 31.6 along a and 24 along c of the calculated P-3m1 cell", "electronic permittivity": "a mean over directions, with 4.08 along a and 4 along c of the calculated P-3m1 cell", "refractive index": "a mean over directions, with 2.02 along a and 2 along c of the calculated P-3m1 cell"}, "vCPU_hours": 6.6, "longest_run": "Our DFT code, HSE06 DFPT permittivity and Born charges with their ground state (15 atoms, 18 k-points, 32-point k-mesh for the field's response in a reduced basis, 2×2×2 k-mesh for the exact exchange in that response): 14 min on 16 vCPUs (AMD EPYC)"}, {"method": "HSE06+D3", "program": "our DFT code", "structure_from": "HSE06+D3", "calculation": "the dielectric response", "qualified_as": {"refractive index": "of the electrons alone, at long wavelengths", "birefringence": "of the electrons alone, at long wavelengths; in size"}, "caution": "Some of these results are doubtful; see the notes after them.", "values": {"static permittivity": 24.9, "electronic permittivity": 4.1, "refractive index": 2.02, "birefringence": 0.0198}, "details": {"static permittivity": "a mean over directions, with 26.7 along a and 21.3 along c of the calculated P-3m1 cell", "electronic permittivity": "a mean over directions, with 4.12 along a and 4.04 along c of the calculated P-3m1 cell", "refractive index": "a mean over directions, with 2.03 along a and 2.01 along c of the calculated P-3m1 cell"}, "vCPU_hours": 3.2, "longest_run": "Our DFT code, HSE06+D3 DFPT Γ-point phonons with their ground state (15 atoms, 18 k-points): 4.6 min on 16 vCPUs (AMD EPYC)"}, {"method": "HSEsol", "program": "our DFT code", "structure_from": "HSEsol", "calculation": "the dielectric response", "qualified_as": {"refractive index": "of the electrons alone, at long wavelengths", "birefringence": "of the electrons alone, at long wavelengths; in size"}, "caution": "Some of these results are doubtful; see the notes after them.", "values": {"static permittivity": 26.6, "electronic permittivity": 4.12, "refractive index": 2.03, "birefringence": 0.0201}, "details": {"static permittivity": "a mean over directions, with 28.5 along a and 22.6 along c of the calculated P-3m1 cell", "electronic permittivity": "a mean over directions, with 4.15 along a and 4.07 along c of the calculated P-3m1 cell", "refractive index": "a mean over directions, with 2.04 along a and 2.02 along c of the calculated P-3m1 cell"}, "vCPU_hours": 3.4, "longest_run": "Our DFT code, HSEsol DFPT Γ-point phonons with their ground state (15 atoms, 18 k-points): 5.4 min on 16 vCPUs (AMD EPYC)"}, {"method": "PBE0", "program": "our DFT code", "structure_from": "PBE0", "calculation": "the dielectric response", "qualified_as": {"refractive index": "of the electrons alone, at long wavelengths", "birefringence": "of the electrons alone, at long wavelengths; in size"}, "caution": "Some of these results are doubtful; see the notes after them.", "values": {"static permittivity": 28.7, "electronic permittivity": 4.04, "refractive index": 2.01, "birefringence": 0.021}, "details": {"static permittivity": "a mean over directions, with 31.2 along a and 23.7 along c of the calculated P-3m1 cell", "electronic permittivity": "a mean over directions, with 4.07 along a and 3.99 along c of the calculated P-3m1 cell", "refractive index": "a mean over directions, with 2.02 along a and 2 along c of the calculated P-3m1 cell"}, "vCPU_hours": 3.4, "longest_run": "Our DFT code, PBE0 DFPT Γ-point phonons with their ground state (15 atoms, 18 k-points): 5.9 min on 16 vCPUs (AMD EPYC)"}, {"method": "r²SCAN with independent particles and HSE06's gap", "program": "our DFT code", "structure_from": "r²SCAN", "calculation": "an absorption spectrum", "qualified_as": {"electronic permittivity": "a mean over directions"}, "values": {"electronic permittivity": 4.14}, "vCPU_hours": 1.0, "longest_run": "Our DFT code, r²SCAN single point with independent-particle optics (15 atoms, 100 k-points, 70 empty bands): 12 min on 4 vCPUs (AMD EPYC)", "time_is_shared_with": ["r²SCAN with independent particles and HSE06's gap, at 589 nm", "r²SCAN with independent particles and HSE06's gap, at long wavelengths"]}, {"method": "r²SCAN with independent particles and HSE06's gap, at 589 nm", "program": "our DFT code", "structure_from": "r²SCAN", "calculation": "an absorption spectrum", "qualified_as": {"refractive index": "a mean over directions", "birefringence": "in size"}, "values": {"refractive index": 2.07, "birefringence": 0.0192}, "vCPU_hours": 1.0, "longest_run": "Our DFT code, r²SCAN single point with independent-particle optics (15 atoms, 100 k-points, 70 empty bands): 12 min on 4 vCPUs (AMD EPYC)", "time_is_shared_with": ["r²SCAN with independent particles and HSE06's gap", "r²SCAN with independent particles and HSE06's gap, at long wavelengths"]}, {"method": "r²SCAN with independent particles and HSE06's gap, at long wavelengths", "program": "our DFT code", "structure_from": "r²SCAN", "calculation": "an absorption spectrum", "qualified_as": {"refractive index": "a mean over directions", "birefringence": "in size"}, "values": {"refractive index": 2.03, "birefringence": 0.0173}, "vCPU_hours": 1.0, "longest_run": "Our DFT code, r²SCAN single point with independent-particle optics (15 atoms, 100 k-points, 70 empty bands): 12 min on 4 vCPUs (AMD EPYC)", "time_is_shared_with": ["r²SCAN with independent particles and HSE06's gap", "r²SCAN with independent particles and HSE06's gap, at 589 nm"]}, {"method": "r²SCAN0", "program": "our DFT code", "structure_from": "r²SCAN0", "calculation": "the dielectric response", "qualified_as": {"refractive index": "of the electrons alone, at long wavelengths", "birefringence": "of the electrons alone, at long wavelengths; in size"}, "caution": "Some of these results are doubtful; see the notes after them.", "values": {"static permittivity": 25.3, "electronic permittivity": 3.9, "refractive index": 1.97, "birefringence": 0.0195}, "details": {"static permittivity": "a mean over directions, with 27.3 along a and 21.2 along c of the calculated P-3m1 cell", "electronic permittivity": "a mean over directions, with 3.92 along a and 3.85 along c of the calculated P-3m1 cell", "refractive index": "a mean over directions, with 1.98 along a and 1.96 along c of the calculated P-3m1 cell"}, "vCPU_hours": 3.7, "longest_run": "Our DFT code, r²SCAN0 DFPT Γ-point phonons with their ground state (15 atoms, 18 k-points): 6.0 min on 16 vCPUs (AMD EPYC)"}, {"method": "r²SCANh", "program": "our DFT code", "structure_from": "r²SCANh", "calculation": "the dielectric response", "qualified_as": {"refractive index": "of the electrons alone, at long wavelengths", "birefringence": "of the electrons alone, at long wavelengths; in size"}, "caution": "Some of these results are doubtful; see the notes after them.", "values": {"static permittivity": 26.9, "electronic permittivity": 4.09, "refractive index": 2.02, "birefringence": 0.0219}, "details": {"static permittivity": "a mean over directions, with 29.3 along a and 22.2 along c of the calculated P-3m1 cell", "electronic permittivity": "a mean over directions, with 4.12 along a and 4.03 along c of the calculated P-3m1 cell", "refractive index": "a mean over directions, with 2.03 along a and 2.01 along c of the calculated P-3m1 cell"}, "vCPU_hours": 3.2, "longest_run": "Our DFT code, r²SCANh DFPT Γ-point phonons with their ground state (15 atoms, 18 k-points): 7.1 min on 16 vCPUs (Intel Xeon)"}]}, "notes_on_the_results": {"notes_on_several_methods": [{"methods": ["B3LYP", "HSE06+D3", "HSEsol", "PBE0", "r²SCAN0", "r²SCANh"], "note": "The field's k-mesh was a little too coarse. So the response is corrected by two thirds of the change that r²SCAN shows from that mesh to a converged one, since HSE06's electronic permittivity changed by about that share in our tests."}]}}